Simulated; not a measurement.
{"formula": "Mg12RhIn3", "space_group": "P4/mmm", "property": "Bader charges", "method": {"name": "r²SCAN, with Bader's analysis of the density", "program": "our DFT code", "known_error": "In our tests on over 100 crystals, our DFT code's and VASP's mean charges of an element differed by 0.01 e in the median, and by about 0.3 e at most, in perchlorates, where our DFT code's match a calculation with all the electrons."}, "notes": ["Sites are numbered by element in the order of the structure's list, and are given only where an element's atoms differ by 0.05 e or more.", "A Bader charge is not an oxidation state: in a salt it's usually smaller, and in an alloy it also counts how the atoms share the space.", "Our own script averages the atoms' charges, and gives any maximum of the density on a bond between two like atoms of a non-metal or metalloid to those atoms.", "Electrons between the atoms, as in an electride, count as an atom's unless the density has a maximum there."], "values": {"mean_charges_e": {"Mg": 1.2, "Rh": -5.04, "In": -3.12}, "charges_of_unlike_sites_e": {"Mg1": 1.34, "Mg2": 1.22, "Mg3": 1.02, "Mg4": 1.35, "Mg5": 1.1, "In1": -3.43, "In2": -2.96}, "mean_basin_volumes_Å3": {"Mg": 9.9, "Rh": 57.6, "In": 52.8}}, "structure": {"cell": {"a": 4.404, "c": 17.282}, "sites": [["Mg", "1a", 0, 0, 0], ["Mg", "1b", 0, 0, 0.5], ["Mg", "2g", 0, 0, 0.2386], ["Mg", "4i", 0, 0.5, 0.1065], ["Mg", "4i", 0, 0.5, 0.3696], ["Rh", "1c", 0.5, 0.5, 0], ["In", "1d", 0.5, 0.5, 0.5], ["In", "2h", 0.5, 0.5, 0.2397]], "relaxed_in": "r²SCAN", "starting_structure": "a calculated one from the Alexandria database"}, "ground_state": {"method": "r²SCAN", "program": "our DFT code", "energy_above_hull_meV_per_atom": 40, "magnetic_order": "none"}, "run_times": {"this_property": ["Our DFT code, r²SCAN single point with Bader charges (16 atoms, 256 k-points): 50 s on 4 vCPUs (AMD EPYC)."]}}